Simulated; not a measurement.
{"formula": "LaGdCu2O2S2", "space_group": "P4mm", "property": "magnetic ground state among collinear orders", "method": {"name": "r²SCAN", "program": "dft", "known_error": "On compounds whose moments are Gd's in our tests, it told rightly whether a magnet has a net moment or is an antiferromagnet in 74 of 88, and gave a net moment to 14 of the 68 antiferromagnets. Its competing phases and elements may have used any of our builds. Put on one zero, their energies agreed within 0.13 meV per atom in nine of ten, but about one magnetic run in fifty ended in another state."}, "notes": ["The moments are spins alone, and a site's is that within a sphere whose radius is about 0.4 of its atom's shortest bond.", "r²SCAN binds monovalent Cu in oxides too weakly against divalent Cu and the metal, by about 0.1 eV for each Cu atom in our test against measurement. So it makes Cu₂O unstable against CuO and Cu, though the real one is stable.", "The gap in r²SCAN is typically 20 to 30% too narrow, by our tests."], "caution": "Some of these results are doubtful; see the notes after them.", "values": {"magnetic_order": "antiferromagnetic", "kind_of_order_is_decided_in_this_method": true, "net_moment_μB_per_formula_unit": 0.0, "site_moments_μB": {"Gd": [6.84, -6.84]}, "list_of_orders": [{"order": "the ground state's order (spins opposed in all of the Gd–Gd pairs at 3.91 Å and none at 8.45 Å)", "energy_meV_per_magnetic_atom": -1.9}, {"order": "spins opposed in all of the Gd–Gd pairs at 3.91 Å and all at 8.45 Å", "energy_meV_per_magnetic_atom": -1.9}, {"order": "spins opposed in half of the Gd–Gd pairs at 3.91 Å and all at 8.45 Å", "energy_meV_per_magnetic_atom": -1.0}, {"order": "spins opposed in half of the Gd–Gd pairs at 3.91 Å and none at 8.45 Å", "energy_meV_per_magnetic_atom": -0.9}, {"order": "parallel spins", "energy_meV_per_magnetic_atom": 0}]}, "structure": {"cell": {"a": 3.913, "c": 8.454}, "sites": [["La", "1a", 0, 0, 0], ["Gd", "1b", 0.5, 0.5, 0.2896], ["Cu", "2c", 0.5, 0, 0.6402], ["O", "2c", 0.5, 0, 0.1549], ["S", "1a", 0, 0, 0.4798], ["S", "1b", 0.5, 0.5, 0.808]], "relaxed_in": "r²SCAN", "starting_structure": "a calculated one from the Open Quantum Materials Database"}, "ground_state": {"method": "r²SCAN", "program": "dft", "energy_above_hull_meV_per_atom": 15}, "notes_on_the_results": {"notes": ["By their coarse meshes of k-points, the list's energies can be several meV off.", "Spins are opposed in all of the Gd–Gd pairs at 3.91 Å and in none at 5.53 Å. The spins form alternating (110) layers, 2.8 Å apart.", "This is the lowest state found from six collinear starts. The list's distances and energies, per Gd, are from rougher runs with fewer k-points, on the structure relaxed from parallel spins. With the full k-points, and relaxed only where that promised a gain, this state lies 1.9 meV per Gd below parallel spins. Relaxing this order promised next to no gain, so its structure is the one to which the parallel start relaxed. The list leaves out further states, from 0.0 up."]}}